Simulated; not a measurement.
{"formula": "Ta7Nb5", "space_group": "Cmmm", "property": "Bader charges", "method": {"name": "r²SCAN, with Bader's analysis of the density", "program": "our DFT code", "known_error": "In our tests on over 100 crystals, our DFT code's and VASP's mean charges of an element differed by 0.01 e in the median, and by about 0.3 e at most, in perchlorates, where our DFT code's match a calculation with all the electrons."}, "notes": ["Sites are numbered by element in the order of the structure's list, and are given only where an element's atoms differ by 0.05 e or more.", "A Bader charge is not an oxidation state: in a salt it's usually smaller, and in an alloy it also counts how the atoms share the space.", "Our own script averages the atoms' charges, and gives any maximum of the density on a bond between two like atoms of a non-metal or metalloid to those atoms.", "Electrons between the atoms, as in an electride, count as an atom's unless the density has a maximum there.", "The values leave out spin–orbit coupling."], "values": {"mean_charges_e": {"Ta": -0.06, "Nb": 0.08}, "charges_of_unlike_sites_e": {"Ta1": -0.01, "Ta2": -0.1, "Ta3": -0.05}, "mean_basin_volumes_Å3": {"Ta": 18.5, "Nb": 17.4}}, "structure": {"cell": {"a": 6.608, "b": 19.836, "c": 3.302}, "sites": [["Ta", "2a", 0, 0, 0], ["Ta", "4i", 0, 0.1658, 0], ["Ta", "8q", 0.2476, 0.4169, 0.5], ["Nb", "2b", 0.5, 0, 0], ["Nb", "4f", 0.25, 0.25, 0.5], ["Nb", "4i", 0, 0.3314, 0]], "relaxed_in": "r²SCAN", "starting_structure": "a calculated one from the Alexandria database"}, "ground_state": {"method": "r²SCAN", "program": "our DFT code", "energy_above_hull_meV_per_atom": 5, "magnetic_order": "none"}, "run_times": {"this_property": ["Our DFT code, r²SCAN single point with Bader charges (12 atoms, 440 k-points): 18 s on 16 vCPUs (AMD EPYC)."]}}